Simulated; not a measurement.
{"material": "amorphous Sc₀.₈Zn₀.₂O₁.₄ on GaN", "family": "amorphous insulators on GaN and silicon carbide", "design": {"channel": "GaN", "host": "Sc", "guest": "Zn", "share": 0.2, "nitrogen": 0}, "what": "one cell of amorphous Sc₀.₈Zn₀.₂O₁.₄", "formula": "Sc36Zn9O63", "method": "Quenched from the melt with the learned potential PET-MAD, which also gave the vibrations, and relaxed with its cell in r²SCAN (our DFT code). The gap with vibrations is from one snapshot, so its difference from the gap at rest is noisy. A gap is at Γ. It passes over one filled level for every 20 anions, and up to as many empty ones that are spread over fewer than ten atoms. The optical permittivity is from r²SCAN in VASP.", "check_against_measurements": {"summary": "Barriers for holes were compared with 18 photoemission values from three groups, mostly of simple oxides on GaN. A change of insulator within one group's values was 0.63 eV off, against 1.03 eV for predicting no change, but among the metal oxides alone it was hardly better than predicting no change. Barriers for electrons failed the same check (1.6 eV off, no better than no change), and oxynitrides, the interface's own dipole and the other properties are unchecked.", "properties": {"barrier for holes": {"bar": "missed, with an error in a change of 0.63 eV, where 0.5 was allowed and predicting no change gives 1.03", "least_change_taken_as_resolved": "0.65 eV"}}, "failed": {"barrier for electrons": "an error in a change of 1.63 eV, against a bar of 0.50 and 1.60 for predicting no change"}}, "known_limit": "Against 12 measured cases on GaN and SiC, ten of this method's conduction edges were within about 0.8 eV, as often high as low. MgO's was about 3 eV too low, and that of an oxide of Al and Ti 1.5 eV too high. So a change in the barrier for electrons between insulators was no better than predicting none.", "caveats": ["By our own rule, a cell is partly crystallised if its cations' strongest Bragg peak is over half a perfect crystal's. Glassy ones have 0.15 to 0.4 of it, and some lie between.", "The hybrid's gaps of these glasses can miss those of real films by about 2 eV either way. Silica's is 9.9 eV against a measured 8.9 (Afanas'ev and Stesmans, 2000), and MgO's barriers on GaN are 2.3 eV for holes and 0.1 for electrons, against a measured 1.2 and 2.8 (Supardan and colleagues, 2019)."], "quench_ps": 13.8, "partly_crystallised": false, "gap_ev": {"r2scan": 3.951, "hse06": 5.032, "dielectric_dependent_pbe0": 5.764, "dielectric_dependent_pbe0_with_vibrations": 5.406}, "cations": {"Sc": {"anions_around": 5.611, "median_bond_angstrom": 2.089}, "Zn": {"anions_around": 4.333, "median_bond_angstrom": 2.006}}, "largest_force_left_ev_angstrom": 0.041, "structure_from_learned_potential": {"lattice_angstrom": [[11.177, 0.0, 0.0], [0.0, 11.177, 0.0], [0.0, 0.0, 11.177]], "sites_fractional": [["Sc", 0.0436, 0.0976, 0.4013], ["O", 0.0371, 0.3427, 0.7704], ["O", 0.5236, 0.744, 0.4726], ["Sc", 0.0894, 0.7614, 0.1838], ["Zn", 0.095, 0.5134, 0.9882], ["O", 0.0938, 0.4267, 0.3222], ["O", 0.2656, 0.8477, 0.165], ["Sc", 0.5178, 0.5801, 0.4012], ["O", 0.3507, 0.2306, 0.9157], ["O", 0.1596, 0.346, 0.9801], ["O", 0.5167, 0.4678, 0.5394], ["O", 0.0208, 0.2489, 0.4938], ["O", 0.405, 0.6795, 0.7155], ["O", 0.045, 0.922, 0.2743], ["Sc", 0.3923, 0.9866, 0.1136], ["Sc", 0.0332, 0.0264, 0.1014], ["Sc", 0.1034, 0.7096, 0.513], ["O", 0.867, 0.0419, 0.4056], ["Sc", 0.4813, 0.4894, 0.1455], ["Sc", 0.5237, 0.2759, 0.5691], ["O", 0.642, 0.419, 0.7671], ["Sc", 0.2147, 0.0738, 0.8868], ["Sc", 0.7818, 0.576, 0.2667], ["Zn", 0.3141, 0.7097, 0.0795], ["O", 0.7057, 0.2488, 0.5545], ["O", 0.1787, 0.5163, 0.8131], ["O", 0.3796, 0.1723, 0.5439], ["Sc", 0.7557, 0.0713, 0.543], ["O", 0.3657, 0.9767, 0.9313], ["O", 0.976, 0.6177, 0.9035], ["O", 0.542, 0.2451, 0.387], ["O", 0.8099, 0.2747, 0.9005], ["Sc", 0.2559, 0.0414, 0.6002], ["Sc", 0.7586, 0.3701, 0.0509], ["O", 0.0661, 0.0194, 0.5743], ["Sc", 0.4027, 0.1316, 0.3706], ["O", 0.6986, 0.9998, 0.864], ["O", 0.9123, 0.7051, 0.2106], ["O", 0.8511, 0.0414, 0.0562], ["Sc", 0.5228, 0.0365, 0.844], ["Sc", 0.9917, 0.2879, 0.9329], ["O", 0.5326, 0.8536, 0.1298], ["Sc", 0.8739, 0.8597, 0.3276], ["Sc", 0.8634, 0.0637, 0.8662], ["Sc", 0.3492, 0.8457, 0.8094], ["Sc", 0.0743, 0.7927, 0.865], ["O", 0.1785, 0.9266, 0.7898], ["Sc", 0.9609, 0.8926, 0.6433], ["O", 0.866, 0.1389, 0.6968], ["O", 0.2084, 0.0838, 0.0767], ["Sc", 0.3334, 0.5865, 0.8469], ["Sc", 0.2506, 0.8885, 0.3468], ["Sc", 0.0167, 0.5366, 0.7216], ["O", 0.8796, 0.4509, 0.6322], ["Sc", 0.6893, 0.9529, 0.0559], ["O", 0.4221, 0.9557, 0.3194], ["O", 0.9398, 0.3922, 0.0718], ["O", 0.2262, 0.0614, 0.3991], ["O", 0.1639, 0.7001, 0.3414], ["O", 0.7337, 0.9409, 0.2329], ["O", 0.758, 0.552, 0.0888], ["O", 0.7315, 0.7814, 0.9798], ["O", 0.3282, 0.4057, 0.1691], ["O", 0.548, 0.1878, 0.7477], ["O", 0.5558, 0.0732, 0.0291], ["O", 0.614, 0.4908, 0.2794], ["O", 0.4035, 0.956, 0.6767], ["O", 0.3973, 0.5989, 0.2778], ["O", 0.0338, 0.1127, 0.9258], ["O", 0.9963, 0.1632, 0.2266], ["Sc", 0.5553, 0.5535, 0.69], ["O", 0.246, 0.8373, 0.5214], ["Zn", 0.0343, 0.1902, 0.6584], ["Zn", 0.6904, 0.3306, 0.357], ["Zn", 0.5644, 0.209, 0.1407], ["O", 0.0245, 0.8398, 0.0352], ["O", 0.9148, 0.8902, 0.8213], ["Zn", 0.5557, 0.7444, 0.9949], ["Zn", 0.4095, 0.8082, 0.5774], ["O", 0.7171, 0.7227, 0.3556], ["O", 0.5659, 0.3608, 0.0372], ["O", 0.844, 0.4265, 0.3479], ["O", 0.6772, 0.6889, 0.6823], ["O", 0.203, 0.1705, 0.7279], ["O", 0.1654, 0.6049, 0.1159], ["O", 0.4021, 0.4301, 0.7823], ["Sc", 0.7199, 0.8304, 0.7995], ["Sc", 0.2841, 0.2545, 0.0824], ["O", 0.9303, 0.7895, 0.4859], ["O", 0.4454, 0.6106, 0.0093], ["Zn", 0.8195, 0.107, 0.2324], ["O", 0.5372, 0.8403, 0.8479], ["Sc", 0.5824, 0.8674, 0.3138], ["O", 0.046, 0.7312, 0.6903], ["Sc", 0.8687, 0.6847, 0.0314], ["Sc", 0.232, 0.337, 0.8054], ["Sc", 0.981, 0.4174, 0.4739], ["Sc", 0.7017, 0.7847, 0.5315], ["O", 0.6445, 0.9495, 0.462], ["O", 0.0917, 0.5387, 0.5541], ["O", 0.7772, 0.9098, 0.6393], ["O", 0.2481, 0.7326, 0.9133], ["Sc", 0.2242, 0.5293, 0.2686], ["Zn", 0.9871, 0.337, 0.2269], ["O", 0.4042, 0.1614, 0.188], ["Sc", 0.7869, 0.3182, 0.7078], ["Sc", 0.5167, 0.3189, 0.8623], ["O", 0.7269, 0.2499, 0.1929]]}, "structure_after_r2scan": {"lattice_angstrom": [[11.168, -0.142, -0.014], [-0.142, 11.066, 0.058], [-0.014, 0.058, 11.284]], "sites_fractional": [["Sc", 0.0479, 0.1, 0.3984], ["O", 0.0388, 0.3408, 0.7722], ["O", 0.5212, 0.7458, 0.4766], ["Sc", 0.0876, 0.7604, 0.1876], ["Zn", 0.0893, 0.5142, 0.9943], ["O", 0.0943, 0.4292, 0.3258], ["O", 0.2641, 0.8491, 0.1667], ["Sc", 0.5312, 0.5831, 0.399], ["O", 0.3466, 0.2353, 0.9171], ["O", 0.1601, 0.3489, 0.9819], ["O", 0.5215, 0.4673, 0.5381], ["O", 0.0263, 0.2485, 0.4946], ["O", 0.3998, 0.6818, 0.7175], ["O", 0.0425, 0.9226, 0.2722], ["Sc", 0.3904, 0.9883, 0.1095], ["Sc", 0.0347, 0.0257, 0.1019], ["Sc", 0.1005, 0.712, 0.5146], ["O", 0.8696, 0.0463, 0.3993], ["Sc", 0.4808, 0.4885, 0.1489], ["Sc", 0.5263, 0.2748, 0.568], ["O", 0.6413, 0.4212, 0.7673], ["Sc", 0.215, 0.0749, 0.8848], ["Sc", 0.782, 0.5725, 0.2639], ["Zn", 0.3127, 0.7116, 0.0809], ["O", 0.7061, 0.2423, 0.561], ["O", 0.1769, 0.5186, 0.8157], ["O", 0.3792, 0.1722, 0.54], ["Sc", 0.7616, 0.0701, 0.5401], ["O", 0.3651, 0.9796, 0.9288], ["O", 0.9744, 0.6185, 0.905], ["O", 0.548, 0.2415, 0.3887], ["O", 0.8111, 0.2753, 0.8997], ["Sc", 0.2559, 0.0409, 0.5992], ["Sc", 0.7596, 0.3717, 0.046], ["O", 0.0655, 0.0176, 0.5704], ["Sc", 0.403, 0.1331, 0.3675], ["O", 0.6993, 0.0004, 0.8629], ["O", 0.9086, 0.7075, 0.2134], ["O", 0.8529, 0.0405, 0.0553], ["Sc", 0.5244, 0.0367, 0.8424], ["Sc", 0.9925, 0.2876, 0.9346], ["O", 0.5281, 0.8539, 0.1286], ["Sc", 0.873, 0.8628, 0.328], ["Sc", 0.8665, 0.0597, 0.865], ["Sc", 0.347, 0.847, 0.8079], ["Sc", 0.0734, 0.7902, 0.8659], ["O", 0.1771, 0.9271, 0.7868], ["Sc", 0.9595, 0.8911, 0.6453], ["O", 0.8702, 0.1362, 0.6975], ["O", 0.2105, 0.0809, 0.0744], ["Sc", 0.3319, 0.5888, 0.8518], ["Sc", 0.2549, 0.8865, 0.3479], ["Sc", 0.0171, 0.5353, 0.7226], ["O", 0.8816, 0.4462, 0.6323], ["Sc", 0.6875, 0.9533, 0.0544], ["O", 0.4254, 0.9564, 0.3217], ["O", 0.9422, 0.396, 0.0706], ["O", 0.2275, 0.0602, 0.3951], ["O", 0.1641, 0.7022, 0.3442], ["O", 0.7337, 0.9355, 0.23], ["O", 0.7609, 0.552, 0.0879], ["O", 0.7283, 0.7814, 0.9798], ["O", 0.326, 0.4046, 0.176], ["O", 0.5435, 0.1916, 0.7489], ["O", 0.5566, 0.0748, 0.0256], ["O", 0.615, 0.4829, 0.2762], ["O", 0.4046, 0.9588, 0.677], ["O", 0.4053, 0.6016, 0.2796], ["O", 0.0363, 0.1127, 0.9264], ["O", 0.0021, 0.1668, 0.2229], ["Sc", 0.547, 0.5519, 0.6902], ["O", 0.2452, 0.8403, 0.5238], ["Zn", 0.0366, 0.1903, 0.6584], ["Zn", 0.6921, 0.3273, 0.3479], ["Zn", 0.5654, 0.2096, 0.1352], ["O", 0.0234, 0.8367, 0.0358], ["O", 0.9127, 0.8856, 0.8225], ["Zn", 0.5525, 0.7438, 0.9964], ["Zn", 0.4084, 0.8075, 0.5803], ["O", 0.7029, 0.7066, 0.3576], ["O", 0.5661, 0.3633, 0.0363], ["O", 0.8471, 0.4221, 0.3454], ["O", 0.6716, 0.6892, 0.6838], ["O", 0.2049, 0.1724, 0.7262], ["O", 0.1645, 0.6051, 0.1207], ["O", 0.4021, 0.4359, 0.7834], ["Sc", 0.7157, 0.8283, 0.7993], ["Sc", 0.2811, 0.2557, 0.083], ["O", 0.9225, 0.7893, 0.4867], ["O", 0.4402, 0.609, 0.0128], ["Zn", 0.8236, 0.1076, 0.2276], ["O", 0.5337, 0.8401, 0.8502], ["Sc", 0.5805, 0.8637, 0.3134], ["O", 0.0429, 0.7307, 0.6903], ["Sc", 0.8696, 0.6913, 0.0313], ["Sc", 0.2312, 0.3396, 0.8067], ["Sc", 0.9822, 0.416, 0.4752], ["Sc", 0.7036, 0.7818, 0.5316], ["O", 0.6565, 0.944, 0.4549], ["O", 0.0925, 0.5401, 0.5568], ["O", 0.7758, 0.9097, 0.6406], ["O", 0.2465, 0.7347, 0.9164], ["Sc", 0.2277, 0.5312, 0.2723], ["Zn", 0.9847, 0.3428, 0.2276], ["O", 0.4053, 0.1625, 0.1854], ["Sc", 0.784, 0.3155, 0.711], ["Sc", 0.5145, 0.3219, 0.8631], ["O", 0.7294, 0.2483, 0.1873]]}, "run_times": ["r²SCAN and HSE06 on the channel's crystal in our DFT code (4 atoms): 11 s on 16 vCPUs (Intel Xeon).", "melt, quench and vibrations of the glass with PET-MAD, 6 runs (108 atoms): 1,320 to 2,812 s each on 4 vCPUs (AMD EPYC, Intel Xeon).", "r²SCAN relaxation of the glass in our DFT code, 6 runs (108 atoms): 147 to 387 s each on 16 vCPUs (AMD EPYC, Intel Xeon).", "levels of the glass in our DFT code, once with HSE06 and twice with dielectric-dependent PBE0, 6 runs (108 atoms): 472 to 803 s each on 16 vCPUs (Intel Xeon).", "melt and quench of the insulator on the channel with PET-MAD, 10 runs (297 atoms): 1,403 to 1,915 s each on 16 vCPUs (AMD EPYC).", "r²SCAN relaxation of the stack in our DFT code, 10 runs (387 atoms): 379 to 889 s each on 16 vCPUs (Intel Xeon)."]}